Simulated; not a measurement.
{"formula": "Y3PdAg2In3", "space_group": "P-62m", "property": "relaxed structure and formation energy", "method": {"name": "r²SCAN", "program": "dft", "known_error": "On alloys and other crystals with few anions or none in our tests, it missed measured formation enthalpies by 0.05 eV per atom and volumes by 1.5% on average. Its competing phases and elements may have used any of our builds. Put on one zero, their energies agreed within 0.13 meV per atom in nine of ten, but about one magnetic run in fifty ended in another state."}, "notes": ["The hull is built from a list of measured and predicted phases of these elements, in the same method. Most of those were relaxed by a learned potential and then loosely by DFT, which in a few left the potential's cell as it was.", "In our tests the cohesive energies of 22 transition metals missed by 0.4 eV per atom on average, and a compound carries its elements' errors in proportion.", "The states at the Fermi level are averaged over about 0.1 eV.", "The formation energy is relative to hcp Y (ferromagnetic in r²SCAN, unlike the real metal; the moments lower that metal by about 40 meV per Y atom), fcc Pd (ferromagnetic in r²SCAN, unlike the real metal; the moments lower that metal by about 10 meV per Pd atom), fcc Ag and tetragonal In.", "Our list of phases has no other structure of this formula, so none was compared."], "values": {"formation_energy_eV_per_atom": -0.642, "energy_above_hull_meV_per_atom": 2, "cohesive_energy_eV_per_atom": 3.91, "band_gap_eV": 0.0, "states_at_fermi_level_per_eV_per_atom": 0.49, "unenhanced_sommerfeld_coefficient_mJ_per_K2_per_mol_of_atoms": 1.15, "density_g_per_cm3": 7.59, "volume_Å3_per_atom": 22.68, "magnetic_order": "none", "dimensions_of_bonding": 3, "is_polar": false, "nearest_neighbours_Å": {"Pd–In": 2.79, "Ag–In": 2.92, "Y–Ag": 3.07}, "neighbours": {"Y": "4 Ag at 3.07 Å, 1 Pd at 3.11 Å and 6 In (2 at 3.31 and 4 at 3.36 Å)", "Pd": "6 In at 2.79 Å and 3 Y at 3.11 Å", "Ag": "3 In at 2.92 Å and 6 Y at 3.07 Å", "In": "2 Pd at 2.79 Å, 2 Ag at 2.92 Å, 6 Y (2 at 3.31 and 4 at 3.36 Å) and 2 In at 3.40 Å"}, "shortest_distances_of_other_pairs_Å": {"Y–Y": 3.96, "Pd–Pd": 3.96, "Ag–Ag": 3.96}, "lowest_mixture_of_other_formulas": [{"formula": "YAgIn", "space_group": "P-62m", "share_of_atoms": 0.5, "formation_energy_eV_per_atom": -0.513, "structure_is_by_analogy": true}, {"formula": "Y3Pd2AgIn3", "space_group": "P-62m", "share_of_atoms": 0.5, "formation_energy_eV_per_atom": -0.776, "structure_is_from": "OQMD"}], "energy_above_that_mixture_meV_per_atom": 2}, "structure": {"cell": {"a": 7.719, "c": 3.957}, "sites": [["Y", "3f", 0.4024, 0, 0], ["Pd", "1a", 0, 0, 0], ["Ag", "2d", "1/3", "2/3", 0.5], ["In", "3g", 0.7454, 0, 0.5]], "relaxed_in": "r²SCAN", "before_relaxation": {"source": "a calculated one from the Open Quantum Materials Database", "space_group": "P-62m", "cell": {"a": 7.8, "c": 3.923}, "sites": [["Y", "3f", 0.4004, 0, 0], ["Pd", "1a", 0, 0, 0], ["Ag", "2d", "1/3", "2/3", 0.5], ["In", "3g", 0.7422, 0, 0.5]]}}, "notes_on_the_results": {"notes": ["DFT reaches this structure both by itself and after a learned potential has taken the relaxation's first steps. No distortion of lower symmetry was looked for, except any that an order of spins or orbitals brings, so the crystal may be unstable against one.", "No lower state came from starting with parallel or opposed spins."]}, "run_times": {"relaxation_and_ground_state": ["The learned potential PET-MAD, first guess at the structure, which DFT may not use (9 atoms): 12 s on 4 vCPUs (AMD EPYC).", "r²SCAN single point, 20 runs (9 atoms): from 11 s (250 k-points, light settings) to 38 s (225 k-points, spin-polarised, light settings) on 4 vCPUs (AMD EPYC), summing to 7.1 min.", "r²SCAN single point, 8 runs (18 atoms, spin-polarised, light settings): from 16 s (5×5×5 k-mesh) to 36 s (180 k-points) on 16 vCPUs (AMD EPYC), summing to 3.7 min.", "r²SCAN relaxation, 3 runs (9 atoms): from 15 s (112 k-points, 4 steps) to 35 s (225 k-points, 6 steps) on 4 vCPUs (AMD EPYC), summing to 76 s.", "r²SCAN relaxation, 2 runs (9 atoms): 20 s (637 k-points, 6 steps) and 23 s (588 k-points, 8 steps) on 16 vCPUs (AMD EPYC).", "r²SCAN single point with band energies (9 atoms, 250 k-points, bands at 128 k-points): 12 s on 16 vCPUs (AMD EPYC).", "Together these used 1.8 vCPU-hours."]}}